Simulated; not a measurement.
{"formula": "CoNi6Rh2", "space_group": "C2/m", "property": "electric field gradients and quadrupole couplings", "method": {"name": "r²SCAN", "program": "our DFT code", "known_error": "In our tests on 74 crystals, none a known magnet or with a U, 83 quadrupole couplings lay typically 10% from the measured ones, but small ones can be far off, and in four salts with nearly degenerate d orbitals Fe's Mössbauer splittings were mostly 1.6 to 3 times too large."}, "notes": ["The gradients are for atoms at rest. Vzz is the tensor's principal value of largest size. A coupling is the size of eQVzz/h, for the isotope's tabulated quadrupole moment Q (Stone, IAEA, INDC(NDS)-0833, 2021). A site's number counts its element's sites in the structure's order.", "The gradients are those of the magnetic state, whose order, uneven filling of the orbitals or slight distortion can give a site a gradient or an asymmetry that the structure's symmetry forbids. Where it makes a site's atoms differ, the largest is given. An NQR line leaves out the hyperfine field of that order, which would split it.", "The remaining notes are on the crystal's structure and ground state.", "r²SCAN puts the magnetic metals Cr, Fe and Co too low in energy beside many of their compounds, so one that has been made can seem unstable, most of all where that element is among its competing phases.", "r²SCAN can give a metal moments that are too large, or that the real one lacks, and can choose the wrong order."], "caution": "Some of these results are doubtful; see the notes after them.", "values": {"sites": {"Co": {"Vzz_1e21_V_per_m2": 2.26, "asymmetry": 0.43, "Vzz_axis": "at 34° to its shortest bond (to Ni)", "isotope": "59Co", "quadrupole_coupling_size_MHz": 23.0, "highest_NQR_line_MHz": 4.83}, "Ni1": {"Vzz_1e21_V_per_m2": -0.81, "asymmetry": 0.47, "isotope": "61Ni", "quadrupole_coupling_size_MHz": 3.17, "highest_NQR_line_MHz": 1.64}, "Ni2": {"Vzz_1e21_V_per_m2": -0.91, "asymmetry": 0.79, "isotope": "61Ni", "quadrupole_coupling_size_MHz": 3.55, "highest_NQR_line_MHz": 1.95}, "Ni3": {"Vzz_1e21_V_per_m2": -1.1, "asymmetry": 0.81, "isotope": "61Ni", "quadrupole_coupling_size_MHz": 4.32, "highest_NQR_line_MHz": 2.38}, "Rh": {"Vzz_1e21_V_per_m2": -1.06, "asymmetry": 0.74}}}, "structure": {"cell": {"a": 8.084, "b": 3.557, "c": 7.587, "beta": 109.65}, "sites": [["Co", "2a", 0, 0, 0], ["Ni", "4i", 0.0049, 0, 0.6801], ["Ni", "4i", 0.3298, 0, 0.1057], ["Ni", "4i", 0.3418, 0, 0.7887], ["Rh", "4i", 0.3331, 0, 0.4391]], "relaxed_in": "r²SCAN", "starting_structure": "a calculated one from the Alexandria database"}, "ground_state": {"method": "r²SCAN", "program": "our DFT code", "energy_above_hull_meV_per_atom": 24, "magnetic_order": "ferromagnetic"}, "notes_on_the_results": {"notes": ["By Löwdin's projections, Co's d orbitals hold 7.69 electrons, and dxy + dx²−y² − (dxz + dyz)/2 − dz² is +0.08, with z along the axis of Vzz. These counts move charge from anions to cations, so they compare only between sites with like neighbours, and to about 0.03 electron. A positive imbalance makes Vzz more positive, but uneven p orbitals, which aren't counted, often outweigh it.", "The gradient at Ni1, Ni2 and Ni3 is less sure than the known error says. In our repeats of gradients over 0.3 × 10²¹ V/m² that passed our other checks, our DFT code's and VASP's sizes differed by over a quarter at 17 of 48 sites of Ni and 12 of 44 of Ir, against 4% of all others.", "At Ni1, Ni2, Ni3 and Rh, a coarser mesh of k-points may change the gradient by up to a quarter, or by 0.04 × 10²¹ V/m² where it is small.", "Where the asymmetry is near 1, Vzz's sign and axis say little."]}, "run_times": {"this_property": ["Our DFT code, r²SCAN single point with electric field gradients, 2 runs (9 atoms, spin-polarised): 2.9 min (1,944 k-points) and 4.9 min (3,920 k-points) on 16 vCPUs (AMD EPYC).", "Our DFT code, r²SCAN single point (9 atoms, 864 k-points, spin-polarised): 82 s on 16 vCPUs (AMD EPYC).", "Together these used 2.4 vCPU-hours."]}}